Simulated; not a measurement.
{"subject": "A step of wet etching: the Ge–O bond of Ge(OH)₂F–OGe(OH)₃, attacked in water by OH⁻, with 3 further water molecules", "context": "The cluster is a free molecule that stands for one site of GeO₂, with no lattice to hold it. The etchant is met in TMAH, KOH and ammonia baths. Clusters and etchants are crossed systematically, so this needn't be a workable etch, and one step's rate isn't a film's etch rate.", "cluster_smiles": "[OH][Ge]([OH])([OH])[O:2][Ge:1]([OH])([OH])[F]", "etchant_smiles": "[OH-:3]", "numbered_atoms": "1 is the centre, 2 leaves it, and 3 or an atom like it attacks. Protons on N, O, S and halogens are free to move, so the names are of the starting forms.", "total_charge": -1, "method": {"search": "A learned potential (OrbMol-v2), with a correction for the solvent that we fitted to DFT, searched at random for the complexes, intermediates and saddles, with protons passing directly or by way of the other molecules. It kept only paths on which the named etchant breaks the named bond, though a water may bind the centre too, and which leave the cluster's other bonds whole. So an attack by another of the molecules, on another bond or on a capping group may be faster. Most of that search ran on a quicker network that we taught to copy the potential, which then refined the lowest. All structures are closed shells, so no path by way of radicals, or of the solid's own electrons and holes, was searched.", "structures_and_vibrations": "B3LYP-D4 in PySCF, in a C-PCM continuum of water with SMD's radii (but at least 2 Å for metals), then converged the lowest candidates, followed each saddle downhill to both its ends by relaxations in short steps, and gave the vibrations, by differences of its forces. Its basis is def2-SVP on H to F, and def2-TZVP on heavier atoms without the main groups' f functions, with diffuse functions on N, chalcogens and halogens. Every structure, vibration and energy here is from DFT or beyond. ", "energies": "Final energies are single points by PySCF, in the def2-TZVPD basis with density fitting, in SMD's continuum of water at 25 °C, with SMD18's radii for Br and I and at least 2 Å for each metal. Elements past Kr have def2's scalar-relativistic core potentials, and there is no other relativity, no spin–orbit coupling and no counterpoise correction. The second continuum is C-PCM, with 1.2 times the van der Waals radii (1.32 Å for H, and at least 2.4 Å for metals) and no surface tensions. The values in a vacuum are on the same structures. There most ions with two or more negative charges don't bind their last electrons, which only the basis holds in. CCSD(T) is a composite estimate of its basis limit in a vacuum, with ωB97M-V's solvation energy added: Hartree–Fock in quadruple zeta, MP2's correlation extrapolated from triple and quadruple zeta (both by PySCF), and Psi4's DLPNO-CCSD(T) less its local MP2 in triple zeta, with its normal cut-offs, but for a tight one on pairs and looser ones on triples. The bases are jun-cc-pV(n+d)Z for H, B to F and Al to Cl, cc-pwCVnZ for the d block, and aug-cc-pwCVnZ less its highest diffuse shell for the heavier p block, with core potentials from Cu on. The d block's outer cores and the heavier p block's d shells are correlated, and other cores are frozen. On 14 small reactions of ours, the local approximation was 0.014 eV (0.6% of their mean size) from canonical CCSD(T) on average, and at most 0.04 eV (3%), and bound every complex a little too weakly.", "charges_and_bond_orders": "Charges, Wiberg's bond orders (both in intrinsic atomic orbitals) and frontier levels are ωB97M-V's in SMD. Atoms are numbered by their lines in that point's own structure, and angles are in degrees.", "free_energies": "A free energy adds to each method's energy the zero-point and thermal terms of a rigid rotor and harmonic oscillator, with Grimme's free-rotor entropy for soft modes, at 1 mol/L. Each state is the lowest arrangement that was found for it, with no symmetry number or entropy of conformers, so values are for one bond. Changes of conformer and of hydrogen bonds, the moves of protons away from an intermediate's centre or within the reactants' and products' complexes, and a metal's uptake of water are all taken to be fast.", "barriers_and_rates": "The barrier is the largest rise in free energy along the path, from the separate reactants, their complex, or any intermediate that is reached before that rise's top. B3LYP-D4, with estimated thermal terms, judges which minima off the path are so reached. But where such a minimum seemed deep enough to raise the barrier, and its way in lay within about 30 kJ/mol of that top, ωB97M-V at 25 °C settles it for all methods. Every method's barrier is along the path that is lowest by ωB97M-V, which needn't be its own lowest. Rates are Eyring's, with no tunnelling or recrossing. The continuum is that of pure water at 25 °C at every temperature, which is a rough stand-in for a hot or concentrated bath, and its own entropy is counted in the energy. Bringing molecules together costs a gas's entropy here, so a barrier from the separate reactants probably grows too fast with temperature, by roughly 15 kJ/mol in 100 K, and these rates give no reliable activation energy."}, "known_errors": "These calculations missed their check against measurements, in every method. On 31 measured rates of molecules in water, ωB97M-V's barriers are 13 kJ/mol (17%) off on average, which is over a hundredfold in rate. It orders 49 of 53 clearly different pairs of molecules' rates rightly, but its differences are about as far off as the measured ones are large. Against 19 etch rates of Si, Ge and their compounds, each taken as one site's barrier, it's 27 kJ/mol (30%) off, and orders only 16 of 21 clear pairs rightly, so it doesn't predict selectivities. Its 22 activation energies are 30 kJ/mol (51%) too low on average. No molecule tested an oxidation, fluoride's attack on Si, or any bond of Si or Ge but Si–O, and nothing tested HfO₂, ZrO₂, a low-k film or any III–V compound but AlN. Water's own path also runs in such a bath, so a barrier above water's doesn't mean that this etchant slows the step. In our own tests, three new searches in place of the one, with an earlier and less thorough way of following them up, moved 102 barriers by 4 kJ/mol (6%) on average, 13 of them by over 10, and by at most 26. Converging and vibrating the structures again in a triple-zeta basis on every atom moved 21 smaller cases' barriers by 1.2 kJ/mol (1.4%) on average, and by at most 4. The forces leave out the grid's response. Adding it, on a finer grid, moved 34 structures' free energies by 0.3 kJ/mol on average (0.4% of a typical barrier), and by at most 3.", "separate_reactants": {"about": "The zero of every level is the cluster alone at 1 mol/L, and the etchant together with its waters at 1 mol/L, each in the continuum.", "cluster": {"centre": "Ge6", "centre's_charge": 1.86, "centre's_neighbours": [{"atoms": "Ge6–O5", "group": "O(Ge), which leaves", "length_ang": 1.763, "bond_order": 0.77, "charge": -0.94, "hydrogen_bonds_accepted": 0}, {"atoms": "Ge6–O7", "group": "OH", "length_ang": 1.755, "bond_order": 0.82, "charge": -0.85, "hydrogen_bonds_accepted": 0, "angle_from_the_leaving_atom": 114}, {"atoms": "Ge6–O8", "group": "OH", "length_ang": 1.757, "bond_order": 0.82, "charge": -0.86, "hydrogen_bonds_accepted": 0, "angle_from_the_leaving_atom": 113}, {"atoms": "Ge6–F9", "group": "F", "length_ang": 1.762, "bond_order": 0.62, "charge": -0.57, "hydrogen_bonds_accepted": 0, "angle_from_the_leaving_atom": 105}], "highest_filled_eV": -11.719, "lowest_empty_eV": 0.201}, "etchant_with_its_waters": {"molecules": "OH⁻ + 3 H₂O", "highest_filled_eV": -9.85}}, "mechanism": "associative: the centre takes a new group, and the bond breaks afterwards", "lowest_path_found": [{"point": "the reactants' complex", "molecules": "Ge₂H₄O₆F⁻ + 4 H₂O", "free_energy_at_25_C_kJ_per_mol": {"ωB97M-V": -31.7, "PBE0-D3(BJ)": -36.3, "r²SCAN-D4": -42.6, "LC-ωPBE-D3(BJ)": -25.7, "ωB97M-V in C-PCM": -42.0}, "energy_without_thermal_terms_by_ωB97M-V_kJ_per_mol": -122.5, "centre": "Ge6", "centre's_charge": 1.76, "centre's_neighbours": [{"atoms": "Ge6–O5", "group": "O(Ge), which leaves", "length_ang": 1.79, "bond_order": 0.7, "charge": -0.96, "hydrogen_bonds_accepted": 0}, {"atoms": "Ge6–O7", "group": "O", "length_ang": 1.71, "bond_order": 1.03, "charge": -1.03, "hydrogen_bonds_accepted": 2, "angle_from_the_leaving_atom": 114}, {"atoms": "Ge6–O8", "group": "OH", "length_ang": 1.779, "bond_order": 0.77, "charge": -0.9, "hydrogen_bonds_accepted": 0, "angle_from_the_leaving_atom": 108}, {"atoms": "Ge6–F9", "group": "F", "length_ang": 1.781, "bond_order": 0.59, "charge": -0.59, "hydrogen_bonds_accepted": 0, "angle_from_the_leaving_atom": 102}]}, {"point": "saddle 1", "what": "Between the two ends of its descents, Ge6–O10 forms and H15 moves from O10 to O3.", "unstable_mode_per_cm": "99i", "that_mode_mostly_changes": ["Ge6–O10"], "free_energy_at_25_C_kJ_per_mol": {"ωB97M-V": -16.7, "PBE0-D3(BJ)": -14.7, "r²SCAN-D4": -26.2, "LC-ωPBE-D3(BJ)": -8.0, "ωB97M-V in C-PCM": -26.9}, "energy_without_thermal_terms_by_ωB97M-V_kJ_per_mol": -106.7, "centre": "Ge6", "centre's_charge": 1.78, "centre's_neighbours": [{"atoms": "Ge6–O5", "group": "O(Ge), which leaves", "length_ang": 1.76, "bond_order": 0.79, "charge": -0.95, "hydrogen_bonds_accepted": 0}, {"atoms": "Ge6–O7", "group": "OH", "length_ang": 1.769, "bond_order": 0.79, "charge": -0.89, "hydrogen_bonds_accepted": 0, "angle_from_the_leaving_atom": 119}, {"atoms": "Ge6–O8", "group": "OH", "length_ang": 1.779, "bond_order": 0.77, "charge": -0.86, "hydrogen_bonds_accepted": 0, "angle_from_the_leaving_atom": 119}, {"atoms": "Ge6–F9", "group": "F", "length_ang": 1.8, "bond_order": 0.55, "charge": -0.62, "hydrogen_bonds_accepted": 0, "angle_from_the_leaving_atom": 97}, {"atoms": "Ge6–O10", "group": "OH₂", "length_ang": 2.408, "bond_order": 0.19, "charge": -0.74, "hydrogen_bonds_accepted": 1, "angle_from_the_leaving_atom": 85}], "other_changing_bonds": [{"atoms": "O3–H15", "length_ang": 1.553, "bond_order": 0.18}, {"atoms": "O10–H15", "length_ang": 1.027, "bond_order": 0.66}]}, {"point": "intermediate 1", "what": "an adduct", "molecules": "Ge₂H₆O₇F⁻ + 3 H₂O", "free_energy_at_25_C_kJ_per_mol": {"ωB97M-V": -70.5, "PBE0-D3(BJ)": -63.4, "r²SCAN-D4": -74.7, "LC-ωPBE-D3(BJ)": -61.2, "ωB97M-V in C-PCM": -88.5}, "energy_without_thermal_terms_by_ωB97M-V_kJ_per_mol": -162.7, "centre": "Ge6", "centre's_charge": 1.76, "centre's_neighbours": [{"atoms": "Ge6–O5", "group": "O(Ge), which leaves", "length_ang": 1.878, "bond_order": 0.56, "charge": -0.95, "hydrogen_bonds_accepted": 1}, {"atoms": "Ge6–O7", "group": "OH", "length_ang": 1.817, "bond_order": 0.69, "charge": -0.86, "hydrogen_bonds_accepted": 1, "angle_from_the_leaving_atom": 91}, {"atoms": "Ge6–O8", "group": "OH", "length_ang": 1.802, "bond_order": 0.72, "charge": -0.89, "hydrogen_bonds_accepted": 0, "angle_from_the_leaving_atom": 92}, {"atoms": "Ge6–F9", "group": "F", "length_ang": 1.875, "bond_order": 0.47, "charge": -0.66, "hydrogen_bonds_accepted": 0, "angle_from_the_leaving_atom": 179}, {"atoms": "Ge6–O12", "group": "OH", "length_ang": 1.815, "bond_order": 0.68, "charge": -0.85, "hydrogen_bonds_accepted": 1, "angle_from_the_leaving_atom": 91}]}, {"point": "saddle 2", "what": "Between the two ends of its descents, Ge6–O5 breaks.", "unstable_mode_per_cm": "90i", "that_mode_mostly_changes": ["O5–Ge6"], "free_energy_at_25_C_kJ_per_mol": {"ωB97M-V": -12.8, "PBE0-D3(BJ)": -12.9, "r²SCAN-D4": -23.3, "LC-ωPBE-D3(BJ)": -3.0, "ωB97M-V in C-PCM": -27.9}, "energy_without_thermal_terms_by_ωB97M-V_kJ_per_mol": -108.0, "centre": "Ge6", "centre's_charge": 1.8, "centre's_neighbours": [{"atoms": "Ge6–O5", "group": "O(Ge), which leaves", "length_ang": 2.763, "bond_order": 0.1, "charge": -1.01, "hydrogen_bonds_accepted": 2}, {"atoms": "Ge6–O7", "group": "OH", "length_ang": 1.763, "bond_order": 0.81, "charge": -0.88, "hydrogen_bonds_accepted": 0, "angle_from_the_leaving_atom": 89}, {"atoms": "Ge6–O8", "group": "OH", "length_ang": 1.771, "bond_order": 0.78, "charge": -0.86, "hydrogen_bonds_accepted": 1, "angle_from_the_leaving_atom": 85}, {"atoms": "Ge6–F9", "group": "F", "length_ang": 1.775, "bond_order": 0.6, "charge": -0.6, "hydrogen_bonds_accepted": 0, "angle_from_the_leaving_atom": 166}, {"atoms": "Ge6–O10", "group": "OH", "length_ang": 1.769, "bond_order": 0.79, "charge": -0.89, "hydrogen_bonds_accepted": 0, "angle_from_the_leaving_atom": 66}]}, {"point": "the products' complex", "molecules": "GeH₄O₄F⁻ + GeH₄O₄ + 2 H₂O", "free_energy_at_25_C_kJ_per_mol": {"ωB97M-V": -65.6, "PBE0-D3(BJ)": -59.8, "r²SCAN-D4": -70.2, "LC-ωPBE-D3(BJ)": -58.0, "ωB97M-V in C-PCM": -72.6}, "energy_without_thermal_terms_by_ωB97M-V_kJ_per_mol": -154.4, "centre": "Ge6", "centre's_charge": 1.75, "centre's_neighbours": [{"atoms": "Ge6–O5", "group": "OH(Ge), which leaves", "length_ang": 3.845, "bond_order": 0, "charge": -0.88, "hydrogen_bonds_accepted": 1}, {"atoms": "Ge6–O7", "group": "OH", "length_ang": 1.801, "bond_order": 0.74, "charge": -0.88, "hydrogen_bonds_accepted": 0}, {"atoms": "Ge6–O8", "group": "OH", "length_ang": 1.813, "bond_order": 0.69, "charge": -0.84, "hydrogen_bonds_accepted": 1}, {"atoms": "Ge6–F9", "group": "F", "length_ang": 1.938, "bond_order": 0.41, "charge": -0.63, "hydrogen_bonds_accepted": 1}, {"atoms": "Ge6–O10", "group": "OH", "length_ang": 1.817, "bond_order": 0.68, "charge": -0.84, "hydrogen_bonds_accepted": 1}, {"atoms": "Ge6–O12", "group": "OH", "length_ang": 1.845, "bond_order": 0.63, "charge": -0.88, "hydrogen_bonds_accepted": 1}]}], "barrier": {"at_25_C_kJ_per_mol": {"ωB97M-V": 57.6, "PBE0-D3(BJ)": 50.4, "r²SCAN-D4": 51.4, "LC-ωPBE-D3(BJ)": 58.2, "ωB97M-V in C-PCM": 60.6}, "range_over_the_methods_kJ_per_mol": 10.2, "that_range_as_percent_of_ωB97M-V's_barrier": 18, "by_ωB97M-V_it_runs": "from intermediate 1 to saddle 2", "its_parts_by_ωB97M-V_kJ_per_mol": {"energy_in_a_vacuum": 34.5, "the_continuum": 20.2, "zero_point_energy": -0.3, "thermal_enthalpy": -3.4, "minus_T_times_entropy": 6.6}, "the_same_rise_by_the_structures'_B3LYP-D4_kJ_per_mol": 47.8}, "rates": [{"celsius": 25, "barrier_by_ωB97M-V_kJ_per_mol": 57.6, "log10_of_the_rate_per_second_with_1_mol_per_L_of_etchant": {"ωB97M-V": 2.7, "PBE0-D3(BJ)": 4.0, "r²SCAN-D4": 3.8, "LC-ωPBE-D3(BJ)": 2.6, "ωB97M-V in C-PCM": 2.2}, "log10_of_the_dilute_rate_constant_from_the_separate_reactants_by_ωB97M-V_L_per_mol_s": "so high that the reactants' meeting would limit it"}, {"celsius": 80, "barrier_by_ωB97M-V_kJ_per_mol": 58.7, "log10_of_the_rate_per_second_with_1_mol_per_L_of_etchant": {"ωB97M-V": 4.2, "PBE0-D3(BJ)": 5.3, "r²SCAN-D4": 5.1, "LC-ωPBE-D3(BJ)": 4.1, "ωB97M-V in C-PCM": 3.7}}], "another_path": {"mechanism": "associative: the centre takes a new group, and the bond breaks afterwards", "points": ["the reactants' complex", "saddle 1", "intermediate 1", {"point": "saddle 3", "what": "Between the two ends of its descents, H21 moves from O12 to O5.", "unstable_mode_per_cm": "638i", "that_mode_mostly_changes": ["O5–H21", "O12–H21"], "free_energy_at_25_C_kJ_per_mol": {"ωB97M-V": -3.8, "PBE0-D3(BJ)": -6.0, "r²SCAN-D4": -21.8, "LC-ωPBE-D3(BJ)": 1.9, "ωB97M-V in C-PCM": -9.5}, "energy_without_thermal_terms_by_ωB97M-V_kJ_per_mol": -90.9, "centre": "Ge6", "centre's_charge": 1.76, "centre's_neighbours": [{"atoms": "Ge6–O5", "group": "O(Ge), which leaves", "length_ang": 1.936, "bond_order": 0.49, "charge": -0.88, "hydrogen_bonds_accepted": 1}, {"atoms": "Ge6–O7", "group": "OH", "length_ang": 1.798, "bond_order": 0.74, "charge": -0.88, "hydrogen_bonds_accepted": 0, "angle_from_the_leaving_atom": 87}, {"atoms": "Ge6–O8", "group": "OH", "length_ang": 1.791, "bond_order": 0.75, "charge": -0.89, "hydrogen_bonds_accepted": 0, "angle_from_the_leaving_atom": 94}, {"atoms": "Ge6–F9", "group": "F", "length_ang": 1.862, "bond_order": 0.49, "charge": -0.65, "hydrogen_bonds_accepted": 0, "angle_from_the_leaving_atom": 176}, {"atoms": "Ge6–O10", "group": "OH", "length_ang": 1.826, "bond_order": 0.66, "charge": -0.83, "hydrogen_bonds_accepted": 2, "angle_from_the_leaving_atom": 88}], "other_changing_bonds": [{"atoms": "O5–H21", "length_ang": 1.23, "bond_order": 0.4}, {"atoms": "O12–H21", "length_ang": 1.193, "bond_order": 0.44}]}, {"point": "intermediate 2", "what": "an adduct", "molecules": "Ge₂H₆O₇F⁻ + 3 H₂O", "free_energy_at_25_C_kJ_per_mol": {"ωB97M-V": -18.4, "PBE0-D3(BJ)": -15.6, "r²SCAN-D4": -28.4, "LC-ωPBE-D3(BJ)": -10.6, "ωB97M-V in C-PCM": -28.5}, "energy_without_thermal_terms_by_ωB97M-V_kJ_per_mol": -106.2, "centre": "Ge6", "centre's_charge": 1.77, "centre's_neighbours": [{"atoms": "Ge6–O5", "group": "OH(Ge), which leaves", "length_ang": 2.003, "bond_order": 0.4, "charge": -0.81, "hydrogen_bonds_accepted": 0}, {"atoms": "Ge6–O7", "group": "OH", "length_ang": 1.806, "bond_order": 0.7, "charge": -0.85, "hydrogen_bonds_accepted": 1, "angle_from_the_leaving_atom": 86}, {"atoms": "Ge6–O8", "group": "OH", "length_ang": 1.776, "bond_order": 0.78, "charge": -0.9, "hydrogen_bonds_accepted": 0, "angle_from_the_leaving_atom": 93}, {"atoms": "Ge6–F9", "group": "F", "length_ang": 1.848, "bond_order": 0.5, "charge": -0.64, "hydrogen_bonds_accepted": 0, "angle_from_the_leaving_atom": 175}, {"atoms": "Ge6–O10", "group": "OH", "length_ang": 1.795, "bond_order": 0.74, "charge": -0.88, "hydrogen_bonds_accepted": 0, "angle_from_the_leaving_atom": 85}]}, {"point": "saddle 4", "what": "Between the two ends of its descents, Ge6–O5 breaks.", "unstable_mode_per_cm": "83i", "that_mode_mostly_changes": ["O5–Ge6"], "free_energy_at_25_C_kJ_per_mol": {"ωB97M-V": -11.6, "PBE0-D3(BJ)": -8.5, "r²SCAN-D4": -21.1, "LC-ωPBE-D3(BJ)": -2.0, "ωB97M-V in C-PCM": -22.9}, "energy_without_thermal_terms_by_ωB97M-V_kJ_per_mol": -102.4, "centre": "Ge6", "centre's_charge": 1.78, "centre's_neighbours": [{"atoms": "Ge6–O5", "group": "OH(Ge), which leaves", "length_ang": 2.37, "bond_order": 0.2, "charge": -0.84, "hydrogen_bonds_accepted": 0}, {"atoms": "Ge6–O7", "group": "OH", "length_ang": 1.778, "bond_order": 0.78, "charge": -0.87, "hydrogen_bonds_accepted": 0, "angle_from_the_leaving_atom": 79}, {"atoms": "Ge6–O8", "group": "OH", "length_ang": 1.774, "bond_order": 0.76, "charge": -0.87, "hydrogen_bonds_accepted": 1, "angle_from_the_leaving_atom": 86}, {"atoms": "Ge6–F9", "group": "F", "length_ang": 1.804, "bond_order": 0.55, "charge": -0.62, "hydrogen_bonds_accepted": 0, "angle_from_the_leaving_atom": 172}, {"atoms": "Ge6–O10", "group": "OH", "length_ang": 1.766, "bond_order": 0.8, "charge": -0.88, "hydrogen_bonds_accepted": 0, "angle_from_the_leaving_atom": 87}]}, "the products' complex"], "barrier_at_25_C_kJ_per_mol": {"ωB97M-V": 66.6, "PBE0-D3(BJ)": 57.3, "r²SCAN-D4": 53.6, "LC-ωPBE-D3(BJ)": 63.0, "ωB97M-V in C-PCM": 79.0}}, "net_reaction": {"about": "That bond's reaction with the neutral reagent, between separate molecules in the continuum with no explicit water, each at 1 mol/L but for water, which is pure. Against eight measured equilibria, ωB97M-V's net reactions are 28 kJ/mol (109%) too favourable for the four in which HF replaces a borate's OH, and 6 (47%) off on average for the rest.", "smiles": "O + [OH][Ge]([OH])([OH])[O][Ge]([OH])([OH])[F] >> [OH][Ge]([OH])([OH])[F] + [OH][Ge]([OH])([OH])[OH]", "free_energy_at_25_C_kJ_per_mol": {"ωB97M-V": -7.9, "PBE0-D3(BJ)": -8.0, "r²SCAN-D4": -8.4, "LC-ωPBE-D3(BJ)": -7.7, "CCSD(T)": -7.2, "ωB97M-V in C-PCM": -3.8}, "energy_without_thermal_terms_by_ωB97M-V_kJ_per_mol": 12.9}, "other_saddles_or_held_points": {"about": "These are the structures' own B3LYP-D4 energies, with no thermal terms, above the reactants' complex. None is on the paths above.", "list": [{"between": ["the reactants' complex", "an adduct"], "is_a_saddle": true, "energy_kJ_per_mol": 17.9, "changing_bonds_ang": ["Ge–O 2.78"]}, {"between": ["intermediate 1", "an adduct"], "is_a_saddle": true, "energy_kJ_per_mol": 36.3, "changing_bonds_ang": ["Ge–O 2.95"]}, {"between": ["an adduct", "an adduct"], "is_a_saddle": true, "energy_kJ_per_mol": 49.9, "changing_bonds_ang": ["O–H 1.30", "O–H 1.36", "O–H 1.13", "O–H 1.10"]}, {"between": ["the products' complex", "an adduct"], "is_a_saddle": true, "energy_kJ_per_mol": 57.0, "changing_bonds_ang": ["O–Ge 2.06", "O–H 1.31", "O–H 1.37", "O–H 1.13", "O–H 1.09"]}]}, "starts_in_the_search": 10944, "series": ["Ge–OGe(OH)₃, with OH or F on the centre, in which what changes is the number of F groups on the centre", "M(OH)₂F–OM(OH)₃, in which what changes is the element M", "Ge(OH)₂F–OGe(OH)₃ with each etchant"], "structures_ang": {"the separate cluster": ["O -2.410 1.305 -0.679", "Ge -1.306 -0.068 -0.592", "O -0.067 -0.122 -1.870", "O -2.425 -1.432 -0.581", "O -0.328 -0.014 0.893", "Ge 1.420 -0.053 1.120", "O 2.001 1.114 2.296", "O 2.321 0.179 -0.370", "F 1.769 -1.657 1.758", "H -1.946 2.159 -0.701", "H -0.418 -0.167 -2.775", "H -1.972 -2.291 -0.551", "H 1.644 0.965 3.189", "H 1.718 0.082 -1.139"], "the reactants' complex": ["O -1.337 -0.922 -0.006", "Ge 0.306 -1.464 -0.452", "O 0.218 -2.235 -2.034", "O 0.969 -2.658 0.665", "O 1.372 -0.039 -0.567", "Ge 1.353 1.440 0.442", "O 1.078 1.156 2.106", "O 0.357 2.664 -0.378", "F 2.992 2.082 0.177", "O 1.835 -1.296 2.823", "O -1.345 0.145 2.455", "O -1.674 1.263 -1.629", "O -0.689 -0.287 -3.714", "H -1.383 -0.552 0.923", "H -0.098 -1.579 -2.712", "H 1.290 -2.209 1.499", "H 1.569 -0.356 2.582", "H -0.406 2.239 -0.845", "H 1.325 -1.507 3.619", "H -0.448 0.593 2.371", "H -1.987 0.867 2.525", "H -2.571 1.630 -1.671", "H -1.720 0.495 -1.006", "H 0.055 0.183 -4.121", "H -1.059 0.345 -3.053"], "saddle 1": ["O -0.391 1.302 -2.739", "Ge 0.480 0.295 -1.560", "O -0.199 -1.262 -1.223", "O 2.149 0.274 -2.193", "O 0.564 1.257 -0.026", "Ge 0.234 0.895 1.665", "O -1.336 0.217 2.115", "O 1.599 0.672 2.784", "F -0.057 2.587 2.204", "O 0.852 -1.363 1.100", "O -2.502 -0.827 -0.107", "O -2.990 1.287 -1.807", "O 3.423 -0.986 -0.022", "H -1.345 1.360 -2.478", "H 0.391 -1.505 0.193", "H 2.723 -0.162 -1.518", "H -1.790 -0.223 1.347", "H 2.009 -0.196 2.643", "H 0.489 -2.016 1.718", "H -1.642 -1.092 -0.581", "H -3.066 -1.614 -0.082", "H -2.917 0.540 -1.164", "H -3.162 2.070 -1.263", "H 3.881 -0.320 0.513", "H 2.603 -1.187 0.480"], "intermediate 1": ["O -2.850 0.235 -0.971", "Ge -1.106 0.331 -1.277", "O -0.569 2.012 -1.041", "O -0.904 -0.121 -2.986", "O -0.223 -0.780 -0.228", "Ge 1.424 -1.644 -0.490", "O 1.073 -1.871 -2.258", "O 1.002 -2.916 0.714", "F 3.064 -2.517 -0.740", "O -0.671 0.235 2.288", "O -3.196 1.062 1.613", "O 2.333 -0.169 0.051", "O 1.169 2.027 1.083", "H -3.057 0.566 -0.057", "H 0.058 2.092 -0.278", "H -0.168 -0.777 -3.015", "H 1.834 -2.270 -2.708", "H 0.104 -2.753 1.043", "H -0.514 -0.267 1.452", "H -3.233 2.029 1.671", "H -2.286 0.820 1.928", "H 1.705 1.262 0.747", "H 3.288 -0.337 0.052", "H 1.793 2.753 1.224", "H -0.068 0.996 2.179"], "saddle 2": ["O 1.392 -2.170 1.288", "Ge -0.256 -1.524 1.097", "O -0.815 -1.887 -0.601", "O -1.156 -2.601 2.212", "O -0.458 0.169 1.301", "Ge -1.696 1.668 -0.663", "O -2.404 0.193 -1.319", "O -0.046 1.981 -1.227", "F -2.625 2.868 -1.584", "O -2.128 2.140 0.986", "O 2.940 -0.519 -0.284", "O 0.984 -0.477 -2.287", "O 1.615 1.641 0.874", "H 2.028 -1.635 0.745", "H -1.006 -2.825 -0.764", "H -2.080 -2.325 2.316", "H -1.881 -0.618 -1.095", "H 0.612 1.995 -0.480", "H -1.650 1.458 1.523", "H 2.673 0.308 0.172", "H 2.346 -0.540 -1.071", "H 0.647 0.415 -2.062", "H 0.361 -1.074 -1.820", "H 0.847 1.051 1.183", "H 1.755 2.309 1.561"], "the products' complex": ["O -1.987 -0.654 -3.500", "Ge -1.305 -0.141 -1.944", "O 0.254 0.640 -2.263", "O -2.541 0.967 -1.336", "O -1.118 -1.586 -0.922", "Ge 1.333 0.231 1.418", "O 2.458 0.418 2.812", "O -0.013 -0.982 1.473", "F 0.133 1.464 2.308", "O 1.413 1.430 0.056", "O 1.459 -2.775 -1.343", "O 2.395 -0.999 0.545", "O -2.277 1.857 1.199", "H -1.373 -1.200 -4.017", "H 0.707 0.915 -1.422", "H -2.393 1.259 -0.396", "H 2.099 1.065 3.440", "H -0.751 -0.631 1.996", "H 0.944 2.244 0.300", "H 1.840 -2.150 -0.681", "H 0.518 -2.512 -1.364", "H 3.239 -0.608 0.275", "H -0.730 -1.365 -0.032", "H -2.908 1.399 1.775", "H -1.397 1.715 1.622"], "saddle 3": ["O -2.600 0.003 -1.533", "Ge -1.591 0.896 -0.493", "O -1.608 2.691 -0.738", "O -1.910 0.711 1.264", "O 0.184 0.506 -0.658", "Ge 1.589 1.305 0.407", "O 2.761 0.428 -0.637", "O 1.090 2.989 0.054", "F 2.983 1.947 1.461", "O 0.856 0.501 1.873", "O 0.678 -2.240 1.630", "O 0.514 -1.868 -0.999", "O -1.838 -2.430 -2.005", "H -0.367 -2.196 -1.372", "H -1.813 2.924 -1.658", "H -1.049 0.632 1.728", "H 3.660 0.586 -0.309", "H 0.190 3.026 -0.338", "H 1.333 0.763 2.677", "H -0.154 -2.534 2.032", "H 0.375 -0.691 -0.870", "H 0.717 -1.266 1.799", "H 0.558 -2.171 -0.046", "H -2.372 -3.023 -1.456", "H -2.187 -1.491 -1.814"], "intermediate 2": ["O -2.278 -0.256 -0.642", "Ge -1.181 1.038 -0.866", "O -0.970 1.571 -2.565", "O -1.477 2.527 0.054", "O 0.517 0.536 -0.318", "Ge 1.639 1.023 1.268", "O 1.047 2.708 1.005", "O 0.755 -0.064 2.359", "F 2.740 1.572 2.646", "O 3.018 0.403 0.301", "O -1.382 -1.540 1.500", "O 1.032 -1.802 -1.322", "O -1.514 -2.364 -2.049", "H 0.128 -2.121 -1.589", "H -1.121 0.842 -3.188", "H -0.631 2.802 0.485", "H 1.362 3.288 1.717", "H -0.004 -0.554 1.947", "H 3.833 0.469 0.825", "H -1.786 -1.069 0.710", "H 0.760 -0.383 -0.687", "H -2.047 -1.476 2.201", "H 1.331 -2.416 -0.634", "H -1.896 -3.151 -1.632", "H -1.874 -1.583 -1.526"], "saddle 4": ["O 0.984 -1.425 1.287", "Ge -0.551 -1.713 0.563", "O -0.783 -3.357 -0.112", "O -1.996 -1.528 1.599", "O -0.883 -0.513 -0.766", "Ge -1.222 1.778 -0.265", "O -2.550 1.485 -1.410", "O -1.520 1.251 1.403", "F -1.619 3.530 -0.103", "O 0.441 2.046 -0.796", "O 1.029 -0.834 -2.674", "O 2.284 0.054 -0.433", "O 0.752 0.779 2.743", "H 3.174 0.283 -0.130", "H 0.064 -3.772 -0.342", "H -2.126 -0.563 1.718", "H -2.544 0.542 -1.647", "H -0.672 1.185 1.932", "H 1.066 1.290 -0.648", "H 1.681 -0.514 -2.007", "H -0.252 -0.618 -1.529", "H 0.999 -0.141 -3.351", "H 1.868 -0.546 0.271", "H 0.907 -0.072 2.228", "H 1.467 1.374 2.470"]}, "run_times": ["search by a learned potential (OrbMol-v2) plus a model of solvation (25 atoms): 1,165 s on 32 vCPUs (AMD EPYC).", "convergence of saddles, with the descents to their ends, by B3LYP-D4 in C-PCM water, in PySCF, 10 runs (25 atoms): 454 to 1,253 s each on 16 vCPUs (AMD EPYC).", "relaxation of the lowest candidates by B3LYP-D4 in C-PCM water, in PySCF, 4 runs (25 atoms): 391 to 476 s each on 16 vCPUs (AMD EPYC, Intel Xeon).", "vibrations by B3LYP-D4 in C-PCM water, in PySCF, 8 runs (25 atoms): 558 to 703 s each on 32 vCPUs (AMD EPYC, Intel Xeon).", "search by a learned potential (OrbMol-v2) plus a model of solvation, 2 runs (11 to 14 atoms): 119 to 298 s each on 16 vCPUs (AMD EPYC).", "relaxation of the lowest candidates by B3LYP-D4 in C-PCM water, in PySCF (14 atoms): 239 s on 8 vCPUs (AMD EPYC).", "vibrations by B3LYP-D4 in C-PCM water, in PySCF (14 atoms): 208 s on 16 vCPUs (AMD EPYC).", "relaxation of the lowest candidates by B3LYP-D4 in C-PCM water, in PySCF, 4 runs (3 to 11 atoms): 17 to 108 s each on 4 vCPUs (AMD EPYC, Intel Xeon).", "vibrations by B3LYP-D4 in C-PCM water, in PySCF, 4 runs (3 to 11 atoms): 7 to 126 s each on 4 vCPUs (AMD EPYC).", "search by a learned potential (OrbMol-v2) plus a model of solvation, 3 runs (3 to 9 atoms): 10 to 198 s each on 4 vCPUs (AMD EPYC, Intel Xeon).", "def2-TZVPD single points in PySCF, in four functionals in SMD water, and in ωB97M-V also in C-PCM and a vacuum, 8 runs (25 atoms): 623 to 912 s each on 8 vCPUs (AMD EPYC, Intel Xeon).", "def2-TZVPD single points in PySCF, in four functionals in SMD water, and in ωB97M-V also in C-PCM and a vacuum, 5 runs (3 to 14 atoms): 18 to 388 s each on 4 vCPUs (AMD EPYC)."]}